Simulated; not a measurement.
{"material": "amorphous Fe₇₄B₁₃Co₇Nb₆", "nominal_atomic_percent": {"B": 13.0, "Co": 7.0, "Fe": 74.0, "Nb": 6.0}, "how_its_cells_were_made": "The learned potential PET-OMat-S 1.0 cooled 4 melts of about 100 atoms (starting temperature 2500 to 2700 K) at 68 to 73 K/ps, with its pressure corrected to DFT's, to 45% of their starting temperature, and then to 300 K in a few ps. VASP, in r²SCAN at one k-point, with collinear spin from a ferromagnetic start, then relaxed each glass's atoms and volume at 0 K. So fast a quench leaves more disorder than a real glass has, and the composition may really crystallise or unmix.", "cell": "Number 3 of 4. One cell's values scatter about the glass's.", "atoms_in_the_cell": {"B": 13, "Co": 7, "Fe": 74, "Nb": 6}, "structure": {"method": "A learned potential's quench, relaxed in r²SCAN by VASP.", "cubic_cell_side_angstrom": 10.426, "positions_angstrom": {"B": [[0.39, 1.91, 4.17], [7.32, 4.12, 6.57], [7.75, 3.97, 2.98], [7.1, 8.85, 0.36], [2.27, 4.16, 1.47], [5.5, 5.77, 3.69], [8.88, 7.3, 4.43], [2.16, 6.34, 3.8], [4.75, 6.0, 0.62], [3.4, 1.28, 3.03], [5.25, 0.37, 5.93], [6.79, 10.02, 6.68], [9.08, 4.01, 7.02]], "Co": [[5.98, 4.53, 2.12], [1.66, 4.28, 3.42], [3.84, 6.51, 6.7], [4.85, 1.73, 4.46], [7.93, 3.35, 0.99], [9.47, 1.97, 6.82], [7.04, 8.81, 8.52]], "Fe": [[1.14, 0.44, 0.54], [9.23, 4.88, 9.7], [1.18, 6.23, 1.86], [1.57, 1.96, 6.93], [6.79, 1.88, 6.37], [3.69, 5.68, 2.43], [3.5, 1.62, 0.83], [7.57, 5.8, 3.77], [9.22, 9.51, 0.01], [5.39, 2.16, 8.97], [9.61, 3.02, 2.91], [0.42, 3.76, 5.61], [1.58, 2.68, 10.28], [7.12, 1.96, 3.03], [3.97, 4.17, 0.38], [10.1, 5.6, 3.66], [6.14, 5.98, 5.78], [2.77, 7.99, 2.71], [6.74, 10.34, 4.56], [4.21, 7.14, 4.42], [3.31, 3.27, 8.77], [5.8, 6.92, 8.05], [0.53, 8.08, 3.73], [8.51, 5.44, 1.55], [5.19, 0.64, 2.24], [6.13, 3.74, 4.64], [5.78, 2.52, 0.81], [8.5, 3.56, 4.94], [7.69, 0.58, 8.51], [5.45, 10.32, 10.29], [10.23, 7.9, 6.04], [2.33, 4.56, 7.21], [4.17, 9.75, 4.18], [7.78, 5.68, 7.92], [3.19, 0.02, 6.27], [1.6, 5.06, 9.75], [10.32, 0.73, 8.79], [5.0, 8.64, 2.16], [9.54, 8.37, 8.31], [7.19, 9.72, 2.26], [1.5, 2.2, 2.31], [9.72, 2.03, 0.38], [4.19, 2.23, 6.71], [0.7, 10.38, 4.98], [7.63, 7.98, 6.26], [3.97, 3.23, 2.72], [2.8, 7.12, 0.24], [1.33, 6.02, 5.6], [2.39, 2.03, 4.65], [8.93, 5.75, 5.81], [0.17, 4.21, 1.15], [8.89, 10.08, 6.62], [10.39, 6.95, 10.22], [6.58, 7.94, 4.02], [2.07, 10.21, 2.86], [10.37, 5.62, 7.68], [0.24, 3.34, 8.41], [2.35, 8.31, 5.42], [8.88, 1.24, 4.68], [7.57, 0.87, 0.5], [5.4, 4.28, 7.49], [0.87, 8.63, 1.35], [5.3, 7.78, 10.26], [6.37, 5.02, 10.05], [3.85, 8.61, 8.48], [5.23, 0.08, 7.91], [6.43, 6.82, 1.73], [1.28, 9.04, 9.52], [7.86, 7.07, 9.97], [3.24, 9.5, 0.63], [5.16, 8.6, 6.21], [8.84, 9.28, 4.34], [1.07, 9.73, 7.24], [3.94, 5.76, 8.97]], "Nb": [[2.88, 0.68, 8.86], [7.8, 3.03, 8.76], [3.63, 4.51, 5.02], [9.79, 0.32, 2.46], [1.77, 7.19, 7.99], [8.88, 7.81, 2.07]]}}, "density": {"method": "The volume that VASP's r²SCAN gave after the learned potential's quench.", "known_error": "Against 31 measured amorphous metals it was 3% high on average, and its root-mean-square error in a change was 9%.", "g_per_cm3": 7.68}}